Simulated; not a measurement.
{"material": "amorphous Hf₄₅Zr₂₃Si₁₈Al₁₄ oxynitride with 23% N", "nominal_atomic_percent": {"Al": 5.13, "Hf": 16.48, "N": 14.58, "O": 48.8, "Si": 6.59, "Zr": 8.42}, "how_its_cells_were_made": "The learned potential PET-MAD-S 1.6 cooled 6 melts of about 101 atoms (starting temperature 4000 to 4400 K) at 89 to 98 K/ps, with its pressure corrected to DFT's, to 45% of their starting temperature, and then to 300 K in a few ps. VASP, in r²SCAN+rVV10 without spin, then relaxed each glass's atoms and volume at 0 K. Springs kept the hot anions from pairing. So fast a quench leaves more disorder than a real glass has, and the composition may really crystallise or unmix.", "cell": "Number 3 of 6. One cell's values scatter about the glass's.", "atoms_in_the_cell": {"Al": 6, "Hf": 16, "N": 14, "O": 48, "Si": 6, "Zr": 8}, "structure": {"method": "A learned potential's quench, last relaxed in r²SCAN+rVV10 by our DFT code.", "cubic_cell_side_angstrom": 10.636, "positions_angstrom": {"Al": [[10.18, 10.5, 8.43], [6.41, 6.02, 1.24], [2.41, 7.02, 8.77], [9.82, 2.66, 9.17], [5.14, 5.87, 4.24], [8.44, 7.73, 9.04]], "Hf": [[5.68, 0.19, 5.68], [0.24, 8.43, 0.07], [8.71, 0.12, 0.72], [0.14, 5.27, 0.14], [0.72, 10.41, 5.48], [2.84, 3.58, 9.72], [8.44, 5.58, 4.04], [10.21, 8.31, 3.47], [9.98, 7.54, 6.57], [6.0, 7.13, 7.07], [8.01, 3.7, 0.73], [1.63, 0.94, 0.19], [1.05, 5.58, 4.19], [4.4, 3.58, 2.06], [9.17, 2.38, 6.11], [2.83, 7.55, 5.97]], "N": [[1.7, 5.35, 9.24], [1.06, 3.6, 4.27], [7.16, 3.32, 7.93], [7.23, 1.47, 6.22], [2.81, 10.16, 1.23], [10.6, 10.52, 10.25], [4.53, 1.99, 6.21], [4.9, 9.5, 10.25], [2.98, 4.75, 0.94], [9.57, 9.35, 5.55], [9.69, 6.91, 10.2], [8.34, 7.66, 4.21], [9.04, 1.25, 8.09], [6.64, 4.93, 10.39]], "O": [[4.77, 3.39, 9.26], [7.89, 9.27, 10.08], [8.78, 3.6, 4.56], [1.2, 7.15, 7.45], [4.43, 4.4, 4.84], [6.2, 2.78, 3.87], [6.78, 8.94, 6.18], [9.85, 8.76, 8.34], [6.51, 7.67, 9.0], [6.7, 5.58, 5.13], [9.77, 9.12, 1.68], [3.83, 7.27, 7.74], [2.71, 6.29, 3.23], [1.24, 6.9, 1.14], [7.3, 10.27, 4.16], [4.77, 0.17, 3.77], [8.65, 1.36, 2.42], [10.19, 6.31, 3.06], [3.41, 2.46, 3.3], [9.99, 3.97, 1.66], [1.14, 1.5, 2.07], [3.51, 2.26, 0.67], [10.24, 3.4, 7.5], [2.26, 8.44, 9.84], [8.22, 6.97, 7.38], [6.34, 0.93, 8.97], [9.32, 4.26, 9.83], [5.21, 5.53, 2.5], [2.37, 3.28, 7.43], [6.53, 7.71, 1.01], [8.71, 1.97, 10.54], [1.17, 9.82, 3.6], [4.7, 7.26, 5.25], [3.76, 7.48, 1.05], [6.05, 2.58, 1.25], [2.47, 9.45, 6.13], [0.92, 7.62, 4.94], [10.19, 1.32, 4.85], [5.64, 5.25, 7.63], [4.65, 10.11, 7.16], [7.73, 5.21, 2.19], [2.24, 1.16, 5.2], [6.65, 0.16, 1.09], [2.31, 5.44, 5.83], [0.9, 2.71, 9.94], [3.12, 1.04, 9.27], [10.17, 5.63, 5.78], [0.94, 0.33, 7.47]], "Si": [[6.12, 4.29, 8.89], [6.35, 8.64, 10.35], [3.49, 8.92, 0.31], [2.77, 6.31, 1.59], [7.37, 1.64, 7.97], [7.95, 9.07, 5.04]], "Zr": [[6.04, 3.38, 5.9], [2.9, 3.18, 5.29], [10.39, 2.57, 3.09], [1.01, 4.8, 7.31], [3.1, 0.67, 7.25], [5.06, 1.01, 10.44], [2.79, 0.46, 3.15], [6.65, 1.13, 2.9]]}}, "density": {"method": "The volume that VASP's r²SCAN+rVV10 gave after the learned potential's quench.", "known_error": "It was 4% from the measured density (root mean square) in 45 oxide glasses and dense films.", "g_per_cm3": 6.73}, "thermal_conductivity": {"method": "Calculated by the harmonic theory of Allen and Feldman, in r²SCAN+rVV10 without spin, by our plane-wave PAW DFT code. That relaxed the cell's atoms again at its volume, to 0.003 eV/Å, and found its force constants by perturbation theory, at 500 eV and Γ. They were interpolated to 4×4×4 wavevectors, with the long-ranged forces of the Born charges. A mode's diffusivity sums its couplings to the others by the heat flux, and we gave that sum's delta function a Gaussian's standard deviation of 1.3 meV, which is four spacings of the lower half of the modes. The modes have Bose–Einstein statistics, and the structure is frozen at every temperature. Anharmonicity, the long free paths of sound waves, any electrons' heat and a film's interfaces are left out.", "known_error": "It usually reads low, and it failed its check on films. For about 55 bulk oxide glasses at room temperature, it gave a median 0.8 of the measured value, and 0.65 to 1.1 for eight in ten. About a quarter of those were measured as diffusivities, which we multiplied by our own heat capacities. For 19 oxide and nitride films the median was 0.8 too, but that range was 0.5 to 1.6, and it predicted the changes between one laboratory's films no better than assuming none. In–Zn and In–Ga–Zn oxides read 0.45 to 0.75, and no oxide of Hf or Zr could be checked. Other temperatures are nearly unchecked, and the cold values can be much lower still, as Si₃N₄'s was at 100 K.", "cautions": ["Some of these results are doubtful; see the notes after them."], "at_300_k_w_per_m_k": 0.839, "along_x_y_and_z_at_300_k_w_per_m_k": [0.864, 0.851, 0.801], "by_temperature_w_per_m_k": {"100 K": 0.395, "150 K": 0.554, "200 K": 0.679, "250 K": 0.771, "300 K": 0.839, "400 K": 0.926, "500 K": 0.976, "600 K": 1.01}, "notes_on_the_results": {"cautions": ["In this cell, some interpolated modes away from Γ are imaginary, and are left out."]}}, "dielectric_response": {"method": "Perturbation theory in r²SCAN+rVV10 by our DFT code, on a shifted 2×2×2 mesh, with the ions' part from the harmonic modes at Γ. One soft mode can dominate that part in a cell.", "known_error": "These weren't themselves checked against measurements. In 356 oxide cells both constants were a median 2% above those of a method in VASP, whose static constant erred by about 25% against measured oxides. That one was 1.6 to 1.8 times too high for five of nine films with much La or Zr, and only 0.4 to 0.6 of the four highest measured constants, those of Nb₂O₅, SrTa₂O₆, LaLuO₃ and a bismuth borate.", "electronic_dielectric_constant": 4.5, "static_dielectric_constant": 24.9, "mean_born_charges_e": {"Al": 3.0, "Hf": 4.78, "N": -2.81, "O": -2.41, "Si": 3.51, "Zr": 4.95}}, "run_times": ["r²SCAN+rVV10 relaxation, perturbation theory with a field and Allen–Feldman sums in our DFT code (98 atoms): 684 s on 16 vCPUs (AMD EPYC)."]}